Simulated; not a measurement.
{"series": "Hf0.5Zr0.5O2 with n Al on cation sites and n P on cation sites, in a cell of 32 formula units, stress-free", "what_changes": "the number n", "about": "These values are gathered from the members' own records, and the series may have further members that aren't given here. A pair of members is compared in the methods that have both. The methods disagree on it if two put it in opposite orders, each by more than any stated margin, and it's otherwise too close to tell if one is within that margin. Signs are counted likewise. A percentage is null where the mean size is within the margin. Agreement between methods doesn't show that they're right.", "quantities": [{"quantity": "the monoclinic (P2₁/c) phase's energy over the polar phase's, in meV per formula unit", "methods_and_checks": ["DFT, from structures that the learned potential PET-MAD proposed. Each semilocal functional has its own relaxations, and any other method is a single point on those of r²SCAN+rVV10. The nearest checks against measurements follow, for r²SCAN+rVV10. The tetragonal phase's energy over the monoclinic's at 0 K, against the heats of that change in hot HfO2 and ZrO2: 28% too high on 2 values (mark 30%); the change is 98% off. This missed our marks. Whether the dopants with which one lab found a high remanent polarisation (Y, La, Sr, Ba, Nd, Sm and Er) favour polar over monoclinic HfO2, at 6.25%, more than those with a low one (Al, Ga, In, Mg, Co and Ni): 42 of 42 pairs go the right way. This met our marks. The order within either group wasn't tested. Which way HfO2's phases move with more Y, Sr, Ba, Mg or Ce, against experiment: 5 of 6 go the right way. This met our marks. The wrong one is Mg's."], "members": [{"member": "n = 0 (Hf16Zr16O64)", "r²SCAN+rVV10": -38.9, "r²SCAN": -55.7, "PBEsol": -56.4, "LDA": -44.2, "HSE06": -65.6}, {"member": "n = 1 (Hf15Zr15AlPO64)", "r²SCAN+rVV10": -47.3, "r²SCAN": -61.8, "PBEsol": -61.4, "LDA": -51.4, "HSE06": -73.9}, {"member": "n = 2 (Hf14Zr14Al2P2O64)", "note": "Its own record lists a doubt. Of two searches for the stress-free monoclinic phase, before any neutral vacancy was added, the less distorted cell was kept, which lay 12% of the way to another phase or variant. The other, at 28%, was 8 meV per formula unit lower in r²SCAN+rVV10.", "r²SCAN+rVV10": -44.7, "r²SCAN": -60.2, "PBEsol": -61.5, "LDA": -50.3, "HSE06": -74.4}, {"member": "n = 3 (Hf13Zr13Al3P3O64)", "note": "No value, as the polar phase relaxed to a structure nearer to the tetragonal phase."}], "agreement": {"margin": 2.0, "all methods": {"on_each_member's_sign": {"agree": 3, "disagree": 0}, "on_each_pair's_order": {"agree": 2, "disagree": 0, "too_close_to_tell": 1}}, "r²SCAN against r²SCAN+rVV10": {"on_each_member's_sign": {"agree": 3, "disagree": 0}, "on_each_pair's_order": {"agree": 2, "disagree": 0, "too_close_to_tell": 1}, "mean_difference": -15.6, "mean_absolute_difference_as_percent_of_the_mean_size": 35.8, "mean_absolute_difference_in_changes_between_members_as_percent_of_their_mean_size": 27.4}, "PBEsol against r²SCAN+rVV10": {"on_each_member's_sign": {"agree": 3, "disagree": 0}, "on_each_pair's_order": {"agree": 2, "disagree": 0, "too_close_to_tell": 1}, "mean_difference": -16.1, "mean_absolute_difference_as_percent_of_the_mean_size": 37.0, "mean_absolute_difference_in_changes_between_members_as_percent_of_their_mean_size": 40.5}, "LDA against r²SCAN+rVV10": {"on_each_member's_sign": {"agree": 3, "disagree": 0}, "on_each_pair's_order": {"agree": 2, "disagree": 0, "too_close_to_tell": 1}, "mean_difference": -5.0, "mean_absolute_difference_as_percent_of_the_mean_size": 11.5, "mean_absolute_difference_in_changes_between_members_as_percent_of_their_mean_size": 17.9}, "HSE06 against r²SCAN+rVV10": {"on_each_member's_sign": {"agree": 3, "disagree": 0}, "on_each_pair's_order": {"agree": 2, "disagree": 0, "too_close_to_tell": 1}, "mean_difference": -27.7, "mean_absolute_difference_as_percent_of_the_mean_size": 63.4, "mean_absolute_difference_in_changes_between_members_as_percent_of_their_mean_size": 36.9}}}, {"quantity": "the tetragonal (P4₂/nmc) phase's energy over the polar phase's, in meV per formula unit", "methods_and_checks": ["DFT, from structures that the learned potential PET-MAD proposed. Each semilocal functional has its own relaxations, and any other method is a single point on those of r²SCAN+rVV10. The nearest checks against measurements follow, for r²SCAN+rVV10. The tetragonal phase's energy over the monoclinic's at 0 K, against the heats of that change in hot HfO2 and ZrO2: 28% too high on 2 values (mark 30%); the change is 98% off. This missed our marks. Whether the dopants with which one lab found a high remanent polarisation (Y, La, Sr, Ba, Nd, Sm and Er) favour polar over monoclinic HfO2, at 6.25%, more than those with a low one (Al, Ga, In, Mg, Co and Ni): 42 of 42 pairs go the right way. This met our marks. The order within either group wasn't tested. Which way HfO2's phases move with more Y, Sr, Ba, Mg or Ce, against experiment: 5 of 6 go the right way. This met our marks. The wrong one is Mg's."], "members": [{"member": "n = 0 (Hf16Zr16O64)", "r²SCAN+rVV10": 53.9, "r²SCAN": 56.4, "PBEsol": 50.5, "LDA": 39.2, "HSE06": 54.2}, {"member": "n = 1 (Hf15Zr15AlPO64)", "note": "Its own record lists a doubt. The cell that is listed as tetragonal is so only on average. It has distorted with the cell's own period, and only 67% of the Hf and Zr that could have eight bonds keep them. An undistorted tetragonal phase would lie higher.", "r²SCAN+rVV10": -30.1, "r²SCAN": -24.4, "PBEsol": -25.2, "LDA": -38.8, "HSE06": -24.7}, {"member": "n = 2 (Hf14Zr14Al2P2O64)", "note": "Its own record lists a doubt. The cell that is listed as tetragonal is so only on average. It has distorted with the cell's own period, and only 50% of the Hf and Zr that could have eight bonds keep them. An undistorted tetragonal phase would lie higher.", "r²SCAN+rVV10": -99.8, "r²SCAN": -95.9, "PBEsol": -93.3, "LDA": -102.6, "HSE06": -98.0}, {"member": "n = 3 (Hf13Zr13Al3P3O64)", "note": "No value, as the polar phase relaxed to a structure nearer to the tetragonal phase."}], "agreement": {"margin": 2.0, "all methods": {"on_each_member's_sign": {"agree": 3, "disagree": 0}, "on_each_pair's_order": {"agree": 3, "disagree": 0}}, "r²SCAN against r²SCAN+rVV10": {"on_each_member's_sign": {"agree": 3, "disagree": 0}, "on_each_pair's_order": {"agree": 3, "disagree": 0}, "mean_difference": 4.03, "mean_absolute_difference_as_percent_of_the_mean_size": 6.6, "mean_absolute_difference_in_changes_between_members_as_percent_of_their_mean_size": 2.1}, "PBEsol against r²SCAN+rVV10": {"on_each_member's_sign": {"agree": 3, "disagree": 0}, "on_each_pair's_order": {"agree": 3, "disagree": 0}, "mean_difference": 2.67, "mean_absolute_difference_as_percent_of_the_mean_size": 8.1, "mean_absolute_difference_in_changes_between_members_as_percent_of_their_mean_size": 6.4}, "LDA against r²SCAN+rVV10": {"on_each_member's_sign": {"agree": 3, "disagree": 0}, "on_each_pair's_order": {"agree": 3, "disagree": 0}, "mean_difference": -8.73, "mean_absolute_difference_as_percent_of_the_mean_size": 14.3, "mean_absolute_difference_in_changes_between_members_as_percent_of_their_mean_size": 7.7}, "HSE06 against r²SCAN+rVV10": {"on_each_member's_sign": {"agree": 3, "disagree": 0}, "on_each_pair's_order": {"agree": 3, "disagree": 0}, "mean_difference": 2.5, "mean_absolute_difference_as_percent_of_the_mean_size": 4.1, "mean_absolute_difference_in_changes_between_members_as_percent_of_their_mean_size": 3.3}}}, {"quantity": "the polar phase's gap, in eV", "methods_and_checks": ["DFT, from structures that the learned potential PET-MAD proposed. Each semilocal functional has its own relaxations, and any other method is a single point on those of r²SCAN+rVV10. The gap counts a defect's level. The nearest checks against measurements follow. The HSE06 gap, against a film of Hf0.5Zr0.5O2: 6% too high on 1 value (mark 10%). This met our marks."], "members": [{"member": "n = 0 (Hf16Zr16O64)", "r²SCAN+rVV10": 4.58, "r²SCAN": 4.58, "PBEsol": 4.03, "LDA": 4.05, "HSE06": 5.72}, {"member": "n = 1 (Hf15Zr15AlPO64)", "r²SCAN+rVV10": 4.35, "r²SCAN": 4.37, "PBEsol": 3.84, "LDA": 3.82, "HSE06": 5.49}, {"member": "n = 2 (Hf14Zr14Al2P2O64)", "r²SCAN+rVV10": 4.28, "r²SCAN": 4.27, "PBEsol": 3.8, "LDA": 3.79, "HSE06": 5.43}, {"member": "n = 3 (Hf13Zr13Al3P3O64)", "note": "No value, as the polar phase relaxed to a structure nearer to the tetragonal phase."}], "agreement": {"margin": 0.03, "all methods": {"on_each_member's_sign": {"agree": 3, "disagree": 0}, "on_each_pair's_order": {"agree": 2, "disagree": 0, "too_close_to_tell": 1}}, "r²SCAN against r²SCAN+rVV10": {"on_each_member's_sign": {"agree": 3, "disagree": 0}, "on_each_pair's_order": {"agree": 3, "disagree": 0}, "mean_difference": 0.00333, "mean_absolute_difference_as_percent_of_the_mean_size": 0.2, "mean_absolute_difference_in_changes_between_members_as_percent_of_their_mean_size": 10.0}, "PBEsol against r²SCAN+rVV10": {"on_each_member's_sign": {"agree": 3, "disagree": 0}, "on_each_pair's_order": {"agree": 3, "disagree": 0}, "mean_difference": -0.513, "mean_absolute_difference_as_percent_of_the_mean_size": 11.7, "mean_absolute_difference_in_changes_between_members_as_percent_of_their_mean_size": 23.3}, "LDA against r²SCAN+rVV10": {"on_each_member's_sign": {"agree": 3, "disagree": 0}, "on_each_pair's_order": {"agree": 2, "disagree": 0, "too_close_to_tell": 1}, "mean_difference": -0.517, "mean_absolute_difference_as_percent_of_the_mean_size": 11.7, "mean_absolute_difference_in_changes_between_members_as_percent_of_their_mean_size": 13.3}, "HSE06 against r²SCAN+rVV10": {"on_each_member's_sign": {"agree": 3, "disagree": 0}, "on_each_pair's_order": {"agree": 3, "disagree": 0}, "mean_difference": 1.14, "mean_absolute_difference_as_percent_of_the_mean_size": 26.0, "mean_absolute_difference_in_changes_between_members_as_percent_of_their_mean_size": 3.3}}}, {"quantity": "the barrier to uniform reversal by the tetragonal structure, in meV per formula unit", "methods_and_checks": ["DFT, from structures that the learned potential PET-MAD proposed. Each semilocal functional has its own relaxations, and any other method is a single point on those of r²SCAN+rVV10. A barrier is its top over the starting state, so it leaves out the larger climb from any lower structure on the way. Barriers have no measured values. The nearest checks against measurements follow, for r²SCAN+rVV10. The steepest slope of a uniform reversal's energy against its polarisation, on the route where it's least, against the coercive fields along c of (111) HfO2 films with Ce, Y or Zr: 7.7 times as large on 5 values (mark 50%). This missed our marks. Films switch by nuclei and moving walls."], "members": [{"member": "n = 0 (Hf16Zr16O64)", "r²SCAN+rVV10": 62.2, "r²SCAN": 61.1, "PBEsol": 59.2, "LDA": 56.9, "HSE06": 59.4}, {"member": "n = 1 (Hf15Zr15AlPO64)", "r²SCAN+rVV10": 49.8, "r²SCAN": 51.7, "PBEsol": 44.2, "LDA": 41.8, "HSE06": 52.6}, {"member": "n = 2 (Hf14Zr14Al2P2O64)", "note": "No value, as the reversed state relaxed to a structure nearer to the tetragonal phase."}, {"member": "n = 3 (Hf13Zr13Al3P3O64)", "note": "No value, as the polar phase relaxed to a structure nearer to the tetragonal phase."}], "agreement": {"margin": 2.0, "all methods": {"on_each_member's_sign": {"agree": 2, "disagree": 0}, "on_each_pair's_order": {"agree": 1, "disagree": 0}}, "r²SCAN against r²SCAN+rVV10": {"on_each_member's_sign": {"agree": 2, "disagree": 0}, "on_each_pair's_order": {"agree": 1, "disagree": 0}, "mean_difference": 0.4, "mean_absolute_difference_as_percent_of_the_mean_size": 2.7, "mean_absolute_difference_in_changes_between_members_as_percent_of_their_mean_size": 24.2}, "PBEsol against r²SCAN+rVV10": {"on_each_member's_sign": {"agree": 2, "disagree": 0}, "on_each_pair's_order": {"agree": 1, "disagree": 0}, "mean_difference": -4.3, "mean_absolute_difference_as_percent_of_the_mean_size": 7.7, "mean_absolute_difference_in_changes_between_members_as_percent_of_their_mean_size": 21.0}, "LDA against r²SCAN+rVV10": {"on_each_member's_sign": {"agree": 2, "disagree": 0}, "on_each_pair's_order": {"agree": 1, "disagree": 0}, "mean_difference": -6.65, "mean_absolute_difference_as_percent_of_the_mean_size": 11.9, "mean_absolute_difference_in_changes_between_members_as_percent_of_their_mean_size": 21.8}, "HSE06 against r²SCAN+rVV10": {"on_each_member's_sign": {"agree": 2, "disagree": 0}, "on_each_pair's_order": {"agree": 1, "disagree": 0}, "mean_difference": 0.0, "mean_absolute_difference_as_percent_of_the_mean_size": 5.0, "mean_absolute_difference_in_changes_between_members_as_percent_of_their_mean_size": 45.2}}}, {"quantity": "the barrier to uniform reversal across the cation planes, in meV per formula unit", "methods_and_checks": ["DFT, from structures that the learned potential PET-MAD proposed. Each semilocal functional has its own relaxations, and any other method is a single point on those of r²SCAN+rVV10. A barrier is its top over the starting state, so it leaves out the larger climb from any lower structure on the way. Barriers have no measured values. The nearest checks against measurements follow, for r²SCAN+rVV10. The steepest slope of a uniform reversal's energy against its polarisation, on the route where it's least, against the coercive fields along c of (111) HfO2 films with Ce, Y or Zr: 7.7 times as large on 5 values (mark 50%). This missed our marks. Films switch by nuclei and moving walls."], "members": [{"member": "n = 0 (Hf16Zr16O64)", "r²SCAN+rVV10": 148.2, "r²SCAN": 161.8, "PBEsol": 152.4, "LDA": 148.3, "HSE06": 181.5}, {"member": "n = 1 (Hf15Zr15AlPO64)", "r²SCAN+rVV10": 157.8, "r²SCAN": 171.2, "PBEsol": 156.8, "LDA": 153.4, "HSE06": 188.1}, {"member": "n = 2 (Hf14Zr14Al2P2O64)", "note": "No value, as the reversed state distorted past our own limits for counting it as that phase, or changed its variant."}, {"member": "n = 3 (Hf13Zr13Al3P3O64)", "note": "No value, as the polar phase relaxed to a structure nearer to the tetragonal phase."}], "agreement": {"margin": 2.0, "all methods": {"on_each_member's_sign": {"agree": 2, "disagree": 0}, "on_each_pair's_order": {"agree": 1, "disagree": 0}}, "r²SCAN against r²SCAN+rVV10": {"on_each_member's_sign": {"agree": 2, "disagree": 0}, "on_each_pair's_order": {"agree": 1, "disagree": 0}, "mean_difference": 13.5, "mean_absolute_difference_as_percent_of_the_mean_size": 8.8, "mean_absolute_difference_in_changes_between_members_as_percent_of_their_mean_size": 2.1}, "PBEsol against r²SCAN+rVV10": {"on_each_member's_sign": {"agree": 2, "disagree": 0}, "on_each_pair's_order": {"agree": 1, "disagree": 0}, "mean_difference": 1.6, "mean_absolute_difference_as_percent_of_the_mean_size": 1.7, "mean_absolute_difference_in_changes_between_members_as_percent_of_their_mean_size": 54.2}, "LDA against r²SCAN+rVV10": {"on_each_member's_sign": {"agree": 2, "disagree": 0}, "on_each_pair's_order": {"agree": 1, "disagree": 0}, "mean_difference": -2.15, "mean_absolute_difference_as_percent_of_the_mean_size": 1.5, "mean_absolute_difference_in_changes_between_members_as_percent_of_their_mean_size": 46.9}, "HSE06 against r²SCAN+rVV10": {"on_each_member's_sign": {"agree": 2, "disagree": 0}, "on_each_pair's_order": {"agree": 1, "disagree": 0}, "mean_difference": 31.8, "mean_absolute_difference_as_percent_of_the_mean_size": 20.8, "mean_absolute_difference_in_changes_between_members_as_percent_of_their_mean_size": 31.3}}}, {"quantity": "the barrier on the lowest free path found, in meV per formula unit", "methods_and_checks": ["DFT, from structures that the learned potential PET-MAD proposed. Each semilocal functional has its own relaxations, and any other method is a single point on those of r²SCAN+rVV10. A barrier is its top over the starting state, so it leaves out the larger climb from any lower structure on the way. On a free path the rows of atoms needn't reverse in step, so its barrier depends on the cell's size. The main method is r²SCAN+rVV10. The other methods have only the saddle that is highest in the main one. Barriers have no measured values. The nearest checks against measurements follow, for r²SCAN+rVV10. The steepest slope of a uniform reversal's energy against its polarisation, on the route where it's least, against the coercive fields along c of (111) HfO2 films with Ce, Y or Zr: 7.7 times as large on 5 values (mark 50%). This missed our marks. Films switch by nuclei and moving walls."], "members": [{"member": "n = 0 (Hf16Zr16O64)", "r²SCAN+rVV10": 56.8, "r²SCAN": 61.4, "PBEsol": 56.3, "LDA": 55.9}, {"member": "n = 1 (Hf15Zr15AlPO64)", "note": "Its own record lists a doubt. The structure found as the free path's top lies no higher than an end of its path in LDA (-0.4 meV per formula unit), so it's no top there, and isn't given as a barrier. The free path's top lies at 1.19 eV a cell in PET-MAD and 0.20 in r²SCAN+rVV10, where an atom has moved 0.52 Å from the path. So the search is a poor guide here, and it wasn't tested that this saddle still joins the two states.", "r²SCAN": 9.0, "PBEsol": 3.3, "HSE06": 10.9}, {"member": "n = 2 (Hf14Zr14Al2P2O64)", "note": "No value, for a reason that its own record gives."}, {"member": "n = 3 (Hf13Zr13Al3P3O64)", "note": "No value, as the polar phase relaxed to a structure nearer to the tetragonal phase."}]}, {"quantity": "the polarisation that reverses by the tetragonal structure, in μC/cm²", "methods_and_checks": ["DFT, from structures that the learned potential PET-MAD proposed. Each semilocal functional has its own relaxations, and any other method is a single point on those of r²SCAN+rVV10. The nearest checks against measurements follow, for r²SCAN+rVV10. The polarisation by the tetragonal route, against spontaneous ones inferred from Y-doped HfO2 films: 12% off on 3 values (mark 20%). This met our marks. That polarisation, against √3 times the remanent one of (111) HfO2 films with Ce, Y or Zr: 2.1 times as large on 5 values (mark 20%); the changes are 46% off; 2 of 2 go the right way. This missed our marks. A remanent value counts only the part of a film that is polar and switches."], "members": [{"member": "n = 0 (Hf16Zr16O64)", "r²SCAN+rVV10": 53.8, "r²SCAN": 52.0, "PBEsol": 54.5, "LDA": 56.7}, {"member": "n = 1 (Hf15Zr15AlPO64)", "r²SCAN+rVV10": 44.7, "r²SCAN": 42.2, "PBEsol": 45.6, "LDA": 48.5}, {"member": "n = 2 (Hf14Zr14Al2P2O64)", "note": "No value, as the reversed state relaxed to a structure nearer to the tetragonal phase."}, {"member": "n = 3 (Hf13Zr13Al3P3O64)", "note": "No value, as the polar phase relaxed to a structure nearer to the tetragonal phase."}], "agreement": {"margin": 0.3, "all methods": {"on_each_member's_sign": {"agree": 2, "disagree": 0}, "on_each_pair's_order": {"agree": 1, "disagree": 0}}, "r²SCAN against r²SCAN+rVV10": {"on_each_member's_sign": {"agree": 2, "disagree": 0}, "on_each_pair's_order": {"agree": 1, "disagree": 0}, "mean_difference": -2.15, "mean_absolute_difference_as_percent_of_the_mean_size": 4.4, "mean_absolute_difference_in_changes_between_members_as_percent_of_their_mean_size": 7.7}, "PBEsol against r²SCAN+rVV10": {"on_each_member's_sign": {"agree": 2, "disagree": 0}, "on_each_pair's_order": {"agree": 1, "disagree": 0}, "mean_difference": 0.8, "mean_absolute_difference_as_percent_of_the_mean_size": 1.6, "mean_absolute_difference_in_changes_between_members_as_percent_of_their_mean_size": 2.2}, "LDA against r²SCAN+rVV10": {"on_each_member's_sign": {"agree": 2, "disagree": 0}, "on_each_pair's_order": {"agree": 1, "disagree": 0}, "mean_difference": 3.35, "mean_absolute_difference_as_percent_of_the_mean_size": 6.8, "mean_absolute_difference_in_changes_between_members_as_percent_of_their_mean_size": 9.9}}}, {"quantity": "the polarisation that reverses across the cation planes, in μC/cm²", "methods_and_checks": ["DFT, from structures that the learned potential PET-MAD proposed. Each semilocal functional has its own relaxations, and any other method is a single point on those of r²SCAN+rVV10. The nearest checks against measurements follow, for r²SCAN+rVV10. The polarisation by the tetragonal route, against spontaneous ones inferred from Y-doped HfO2 films: 12% off on 3 values (mark 20%). This met our marks. That polarisation, against √3 times the remanent one of (111) HfO2 films with Ce, Y or Zr: 2.1 times as large on 5 values (mark 20%); the changes are 46% off; 2 of 2 go the right way. This missed our marks. A remanent value counts only the part of a film that is polar and switches."], "members": [{"member": "n = 0 (Hf16Zr16O64)", "r²SCAN+rVV10": 67.3, "r²SCAN": 68.5, "PBEsol": 67.0, "LDA": 66.7}, {"member": "n = 1 (Hf15Zr15AlPO64)", "r²SCAN+rVV10": 76.4, "r²SCAN": 78.2, "PBEsol": 75.7, "LDA": 75.0}, {"member": "n = 2 (Hf14Zr14Al2P2O64)", "note": "No value, as the reversed state distorted past our own limits for counting it as that phase, or changed its variant."}, {"member": "n = 3 (Hf13Zr13Al3P3O64)", "note": "No value, as the polar phase relaxed to a structure nearer to the tetragonal phase."}], "agreement": {"margin": 0.3, "all methods": {"on_each_member's_sign": {"agree": 2, "disagree": 0}, "on_each_pair's_order": {"agree": 1, "disagree": 0}}, "r²SCAN against r²SCAN+rVV10": {"on_each_member's_sign": {"agree": 2, "disagree": 0}, "on_each_pair's_order": {"agree": 1, "disagree": 0}, "mean_difference": 1.5, "mean_absolute_difference_as_percent_of_the_mean_size": 2.1, "mean_absolute_difference_in_changes_between_members_as_percent_of_their_mean_size": 6.6}, "PBEsol against r²SCAN+rVV10": {"on_each_member's_sign": {"agree": 2, "disagree": 0}, "on_each_pair's_order": {"agree": 1, "disagree": 0}, "mean_difference": -0.5, "mean_absolute_difference_as_percent_of_the_mean_size": 0.7, "mean_absolute_difference_in_changes_between_members_as_percent_of_their_mean_size": 4.4}, "LDA against r²SCAN+rVV10": {"on_each_member's_sign": {"agree": 2, "disagree": 0}, "on_each_pair's_order": {"agree": 1, "disagree": 0}, "mean_difference": -1.0, "mean_absolute_difference_as_percent_of_the_mean_size": 1.4, "mean_absolute_difference_in_changes_between_members_as_percent_of_their_mean_size": 8.8}}}]}